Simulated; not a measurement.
{"formula": "YbBr2", "space_group": "Pnnm", "property": "electric field gradients and quadrupole couplings", "method": {"name": "r²SCAN+rVV10", "program": "dft", "known_error": "In our tests on 74 crystals, 83 quadrupole couplings of various elements lay typically 10% from the measured ones, and within 25% four times in five, though small ones can be far off."}, "notes": ["The gradients are for atoms at rest. Vzz is the tensor's principal value of largest size. A coupling is the size of eQVzz/h, for the isotope's tabulated quadrupole moment Q (Stone, IAEA, INDC(NDS)-0833, 2021).", "Spin–orbit coupling is left out, which can move the gradients at and beside Yb. In our tests it moved some heavy elements' by next to nothing, and Bi's in Bi₂Se₃ by over half.", "The remaining notes are on the crystal's structure and ground state.", "r²SCAN binds trivalent Yb too weakly, by about 0.6 eV for each Yb atom beyond its usual error, and divalent YbCl₂ by 0.4, in our tests against measurement.", "r²SCAN puts ytterbium's filled 4f states too high, so the real gap may be much wider than r²SCAN's.", "With spin–orbit coupling a gap in r²SCAN+rVV10 is usually too narrow, so it needn't be nearer the real one than the gap without."], "structure": {"cell": {"a": 6.481, "b": 6.925, "c": 4.243}, "sites": [["Yb", "2a", 0, 0, 0], ["Br", "4g", 0.2519, 0.3437, 0]], "relaxed_in": "r²SCAN+rVV10", "starting_structure": "a calculated one from the Materials Project"}, "values": {"sites": {"Yb": {"Vzz_1e21_V_per_m2": -1.76, "asymmetry": 0.49}, "Br": {"Vzz_1e21_V_per_m2": -10.5, "asymmetry": 0.57, "Vzz_axis": "at 82° to its shortest bond (to Yb)", "isotope": "79Br", "quadrupole_coupling_size_MHz": 78.1, "highest_NQR_line_MHz": 41.1}}}, "ground_state": {"method": "r²SCAN+rVV10", "program": "dft", "energy_above_hull_meV_per_atom": 16, "magnetic_order": "none"}, "notes_on_the_results": {"notes": ["By Löwdin's projections, Br's p orbital along the axis of Vzz holds 1.83 electrons, and the two across it 1.77 each on average. These counts move charge from anions to cations, so they compare only between sites with like neighbours, and to about 0.03 electron. In our tests an imbalance of under 0.2 electron followed the gradient poorly.", "The remaining notes are on the crystal's structure and ground state.", "The crystal lies 16 meV per atom above another structure of this formula, one built by analogy with a form of YbI₂, in space group P-3m1."]}, "run_times": {"this_property": ["r²SCAN+rVV10 single point with electric field gradients (6 atoms, 192 k-points): 19 s on 4 vCPUs (AMD EPYC).", "r²SCAN+rVV10 single point (6 atoms, 192 k-points): 17 s on 4 vCPUs (AMD EPYC).", "Together these used 2.4 vCPU-minutes."]}}